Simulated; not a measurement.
{"formula": "YbAgO2", "space_group": "R-3m", "property": "electronic permittivity and Born charges", "method": {"name": "HSE06 perturbation theory, with the ions held, on the structure from r²SCAN, in its magnetic order", "program": "dft", "known_error": "In our tests of HSE06 on 15 magnetic insulators, beside four in which it gave no value or didn't finish, the electronic permittivity was typically 6% from the measured one, and no crystal's mean error was much over 10%, except in two compounds of Eu, whose values were 20 and 51% too high."}, "notes": ["The indices and the reflectance, at normal incidence, hold well below the gap and above the vibrations, and the polarisability is by Clausius and Mossotti's relation. A single permittivity is a mean over directions, and the single index and the reflectance follow from the mean electronic permittivity. The principal indices are listed lowest first, and the birefringence is their spread.", "Tensors have x along a and y in the plane of a and b, and a Born tensor is that of the atom at its site's listed position, with a row for each direction of the field.", "The structure's stability wasn't tested in HSE06.", "The values leave out spin–orbit coupling.", "The remaining notes are on the crystal's structure and ground state.", "r²SCAN binds trivalent Yb too weakly, by about 0.6 eV for each Yb atom beyond its usual error, and divalent YbCl₂ by 0.4, in our tests against measurement. It also puts Yb's filled 4f levels too high, which narrows the gap of a compound of divalent Yb or closes it.", "Beside the open 4f shell of trivalent Ce, Eu or Yb, the gap in r²SCAN usually opens at the 4f levels, and was 4 to 8 times too narrow in our tests on five oxides.", "With spin–orbit coupling a gap in r²SCAN is usually too narrow, so it needn't be nearer the real one than the gap without.", "r²SCAN can choose the wrong magnetic order, or give one to a crystal that really has none."], "caution": "Some of these results are doubtful; see the notes after them.", "values": {"electronic_permittivity": 4.34, "refractive_index": 2.08, "principal_refractive_indices": [2.038, 2.107, 2.107], "birefringence": 0.069, "reflectance_below_the_gap": 0.124, "electronic_polarisability_Å3_per_formula_unit": 7.95, "electronic_permittivity_tensor": [[4.44, 0, 0], [0, 4.44, 0], [0, 0, 4.15]], "born_charges_e": [{"site": "Ag", "mean": 0.82, "tensor": [[0.36, 0, 0], [0, 0.36, 0], [0, 0, 1.73]]}, {"site": "Yb", "mean": 3.77, "tensor": [[4.11, 0, 0], [0, 4.11, 0], [0, 0, 3.08]]}, {"site": "O", "mean": -2.29, "tensor": [[-2.23, 0, 0], [0, -2.23, 0], [0, 0, -2.41]]}]}, "structure": {"cell": {"a": 3.435, "c": 18.54}, "sites": [["Ag", "3a", 0, 0, 0], ["Yb", "3b", 0, 0, 0.5], ["O", "6c", 0, 0, 0.1111]], "relaxed_in": "r²SCAN", "starting_structure": "a calculated one from the Materials Project"}, "ground_state": {"method": "r²SCAN", "program": "dft", "energy_above_hull_meV_per_atom": 0, "magnetic_order": "antiferromagnetic", "kind_of_order_is_decided_in_this_method": false}, "notes_on_the_results": {"notes": ["Where the gap without exact exchange is narrow or closed, as it is here, HSE06's electronic permittivity can be far off.", "The remaining notes are on the crystal's structure and ground state.", "The magnetic order is undecided, since the lowest states are too close to rank with confidence.", "The gap depends on the order: in r²SCAN and on the same k-points, another state, with a net moment of 1.0 μB per formula unit, has a gap that is 0.16 eV narrower."]}, "run_times": {"this_property": ["HSE06 single point (8 atoms, 100 k-points, spin-polarised): 98 s on 16 vCPUs (AMD EPYC).", "HSE06 DFPT permittivity and Born charges with their ground state (8 atoms, 100 k-points, spin-polarised): 11 min on 32 vCPUs (Intel Xeon).", "Together these used 6.1 vCPU-hours."]}}